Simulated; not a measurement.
{"formula": "Cs3Tb2DyS6", "space_group": "C2/m", "property": "point defect", "of": {"defect": "Pm on Tb's site"}, "method": {"name": "r²SCAN+rVV10 supercell at one k-point, searched from several starting structures in PBEsol, corrected for its size, and set against HSE06's band edges, with the 4f electrons of Pm held in the core, as many as Pm³⁺ has", "program": "VASP 6.6.1, with our DFT code for the band edges and the permittivity, and pydefect 0.10.1 for the correction", "known_error": "This sort of defect wasn't checked systematically, but donors' levels deeper than 0.1 eV were 0.4 eV from measured ones on average, and anion vacancies' 0.6 eV; any level at which the 4f shell of Pm gains or loses an electron is missing, and so is any charge that needs one, and localised holes were up to 0.8 eV too deep; formation energies were 0.5 eV off for Schottky and Frenkel pairs, nearly all in halides, and a like calculation of neutral oxygen vacancies was 0.8 eV off."}, "notes": ["Charges from +2 to −2 were calculated, in a supercell of 48 atoms whose images lie 11.7 Å apart. There, at one mean-value k-point, away from Γ, VASP relaxed 15 defect structures with PBEsol, and then, with r²SCAN+rVV10, the best at each charge that the defect held. A relaxation stops, often at its first step in the second functional, once it is predicted to gain under 4 meV more in the first or 8 meV in the second, and that gain is counted. One that runs out of steps may have up to 50 meV left. The size correction (after Kumagai and Oba) uses a static permittivity of 8.8 to 13.4 by axis.", "The 4f electrons of Pm are held in the core, so any band edge, level or trapping that they would bring is left out.", "The remaining notes are on the crystal's structure and ground state.", "Tb and Dy are calculated as trivalent, with their 4f electrons held in the core, so those moments and levels are left out. Their PAW files are pslibrary's, regenerated with an added f projector that was set by agreement with VASP.", "The gap in r²SCAN+rVV10 is usually too narrow, but the 4f levels that are left out, above all Pr's and Tb's, can really lie inside a wide gap, and make the real one narrower still."], "caution": "Some of these results are doubtful; see the notes after them.", "values": {"host_band_gap_eV": 2.99, "stable_charges": [1, 0], "transition_levels": [{"charges": "+1/0", "above_valence_band_eV": 0.01, "below_conduction_band_eV": 2.98}], "formation_energy_with_fermi_level_at_valence_band_top_eV": {"+2": 0.47, "+1": 0.01, "0": 0.01}, "formation_energy_with_fermi_level_in_mid_gap_eV": 0.01, "growth_for_these_energies": {"favours_the_defect": "most", "chemical_potentials_from_elements_at_0_K_eV": {"Pm": -0.82, "Tb": -0.95}, "in_equilibrium_with": ["solid CsTbS₂ from the Materials Project", "solid CsPmS₂ (structure by analogy)"]}, "unpaired_electrons_outside_4f_shells": {"+1": 1, "0": 0}}, "structure": {"cell": {"a": 7.043, "b": 12.2, "c": 8.36, "beta": 106.31}, "sites": [["Cs", "2a", 0, 0, 0], ["Cs", "4g", 0, 0.3331, 0], ["Tb", "4h", 0, 0.1666, 0.5], ["Dy", "2d", 0, 0.5, 0.5], ["S", "4i", 0.2291, 0, 0.6835], ["S", "8j", 0.2271, 0.334, 0.6833]], "relaxed_in": "r²SCAN+rVV10", "starting_structure": "a calculated one from the Alexandria database"}, "ground_state": {"method": "r²SCAN+rVV10", "program": "our DFT code", "energy_above_hull_meV_per_atom": 3, "magnetic_order_without_4f_moments": "none"}, "notes_on_the_results": {"notes": ["Aligned by the mean electrostatic potential, HSE06's valence-band top lies 0.37 eV below r²SCAN+rVV10's, and its conduction-band bottom 0.22 eV above r²SCAN+rVV10's, whose gap is 2.40 eV with the supercell's settings. The 4f electrons of Tb and Dy are held in the core, so any band edge, level or trapping that they would bring is left out. Unless it is said below, a deep level stays put while those edges move, so its depth changes by that edge's shift.", "At the level (+1/0) the hole is localised on a pair of S that were 3.75 Å apart, though it is at the point of spreading. Its energy is taken from the orbital that it empties, in the distorted cell with that orbital filled, since r²SCAN would spread it out, and moves with the valence-band top from r²SCAN to HSE06. In our tests holes that spread this far over their neighbours came out 0.2 to 0.3 eV too deep in a cell of the usual size.", "At a charge of 0, it has 6 S at 2.82 Å, where Tb had 6 S at 2.77 Å. At a charge of +1 the defect has the localised hole. It is shared by two S, which close from 3.75 to 3.53 Å and hold 27% and 21% of its orbital.", "At a charge of +2 it or the atoms near it can rearrange, but the best such structure that was found misses being stable by 0.46 eV where it comes nearest: it has 6 S at 2.65 to 2.83 Å, where Tb had 6 S at 2.77 Å, and lies 0.5 Å off the site, and 2 S atoms have moved 0.8 Å off their sites, and two S have formed a bond of 2.15 Å.", "These energies put the crystal 3 meV per atom above its competing phases of other formulas, which is within the functional's error, so it is taken as level with them, which narrows the chemical potentials' range or fixes them.", "These further numbers aren't settled. The distortion that traps the hole costs 0.39 eV, so that its light would peak at 2.59 eV.", "At a charge of +1 the hole is no deeper than so loose a carrier can come out too deep, so it may not be localised at all. The level (+1/0) lies so near the valence-band top that the charge +1 may not be stable. An electron that might trap itself beside it wasn't sought. Only the nearest neighbours are listed, so longer bonds may be left out. HSE06 often makes so wide a gap too narrow, by a few tenths of an eV or, in the widest, by over 2 eV, so levels may lie further from one edge or both than is given, and one just inside the true gap may be missed. The edges' error also passes into the formation energies of charged states, and of those with a shallow or localised carrier."]}, "run_times": {"this_property": ["Our DFT code, r²SCAN single point, 2 runs (12 atoms): 14 s (30 k-points) and 31 s (108 k-points) on 4 vCPUs (Intel Xeon).", "Our DFT code, r²SCAN single point with band energies, 2 runs (12 atoms, 30 k-points): 10 s (bands at 51 k-points) and 17 s (bands at 77 k-points) on 16 vCPUs (Intel Xeon).", "Our DFT code, r²SCAN single point with band energies, 2 runs (12 atoms): 23 s (4×4×4 k-mesh, bands at 4 k-points) and 28 s (30 k-points, bands at 36 k-points) on 4 vCPUs (Intel Xeon).", "Our DFT code, HSE06 single point with band energies (12 atoms, 30 k-points, bands at 3 k-points): 3.1 min on 16 vCPUs (Intel Xeon).", "Our DFT code, r²SCAN DFPT Γ-point phonons, permittivity and Born charges with their ground state (12 atoms, 48 k-points, 4×4×4 k-mesh for the field's response in a reduced basis, 288-point k-mesh for the sum of the electric susceptibility): 9.8 min on 16 vCPUs (Intel Xeon).", "pydefect, finite-size charge corrections, 16 runs: 1 to 2 s each on 4 vCPUs (AMD EPYC), summing to 19 s.", "Its runs, timed or not, include those on the perfect crystal, and any on an element, but not those behind its hull of competing phases."]}}